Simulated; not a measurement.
{"formula": "Ba2AuHfTe5", "space_group": "Cmc2_1", "property": "Bader charges", "method": {"name": "r²SCAN+rVV10, with Bader's analysis of the density", "program": "our DFT code", "known_error": "In our tests on over 100 crystals, our DFT code's and VASP's mean charges of an element differed by 0.01 e in the median, and by about 0.3 e at most, in perchlorates, where our DFT code's match a calculation with all the electrons."}, "notes": ["Sites are numbered by element in the order of the structure's list, and are given only where an element's atoms differ by 0.05 e or more.", "A Bader charge is not an oxidation state: in a salt it's usually smaller, and in an alloy it also counts how the atoms share the space.", "Our own script averages the atoms' charges, and gives any maximum of the density on a bond between two like atoms of a non-metal or metalloid to those atoms.", "Electrons between the atoms, as in an electride, count as an atom's unless the density has a maximum there.", "The values leave out spin–orbit coupling."], "values": {"mean_charges_e": {"Ba": 1.39, "Au": -0.39, "Hf": 1.87, "Te": -0.85}, "charges_of_unlike_sites_e": {"Te1": -0.27, "Te2": -1.08, "Te3": -1.07, "Te4": -1.15, "Te5": -0.7}, "mean_basin_volumes_Å3": {"Ba": 27.8, "Au": 28.5, "Hf": 15.5, "Te": 40.6}}, "structure": {"cell": {"a": 4.326, "b": 20.382, "c": 13.726}, "sites": [["Ba", "4a", 0, 0.117, 0], ["Ba", "4a", 0, 0.1252, 0.3894], ["Au", "4a", 0, 0.4631, 0.0822], ["Hf", "4a", 0, 0.2141, 0.6887], ["Te", "4a", 0, 0.0673, 0.6872], ["Te", "4a", 0, 0.2873, 0.0448], ["Te", "4a", 0, 0.2971, 0.3293], ["Te", "4a", 0, 0.3527, 0.6924], ["Te", "4a", 0, 0.4951, 0.4017]], "relaxed_in": "r²SCAN+rVV10", "starting_structure": "a calculated one from the Alexandria database"}, "ground_state": {"method": "r²SCAN+rVV10", "program": "our DFT code", "energy_above_hull_meV_per_atom": 57, "magnetic_order": "none"}, "run_times": {"this_property": ["Our DFT code, r²SCAN+rVV10 single point with Bader charges (18 atoms, 144 k-points): 2.0 min on 16 vCPUs (Intel Xeon)."]}}